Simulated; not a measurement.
{"formula": "Cs2TlAgBr6", "space_group": "Fm-3m", "property": "relaxed structure and ground state", "method": {"name": "PBEsol", "program": "VASP 6.6.1", "in_general": "The crystal is relaxed with density functional theory in VASP, a plane-wave PAW code, using PBEsol, a GGA functional, with spin. DFT starts from a learned potential's guess (PET-MAD or PET-OMat) where that lies near the starting structure, and from the starting structure too where the guess goes far. A few collinear magnetic orders are tried wherever a moment survives, and the relaxation keeps the starting symmetry unless such an order lowers it. All this is at 0 K, for perfectly ordered crystals, without zero-point energy, spin–orbit coupling, a Hubbard U or long-range dispersion forces. VASP gives the energies, forces and stresses, and our own optimiser moves the atoms and the cell, with the stress corrected for the finite cutoff."}, "structure": {"cell": {"a": 11.007}, "sites": [["Cs", "8c", 0.25, 0.25, 0.25], ["Tl", "4a", 0, 0, 0], ["Ag", "4b", 0.5, 0.5, 0.5], ["Br", "24e", 0.2544, 0, 0]], "relaxed_in": "PBEsol", "starting_structure": "a calculated one from the Materials Project", "before_relaxation": {"space_group": "Fm-3m", "cell": {"a": 11.148}, "sites": [["Cs", "8c", 0.25, 0.25, 0.25], ["Tl", "4a", 0, 0, 0], ["Ag", "4b", 0.5, 0.5, 0.5], ["Br", "24e", 0.2515, 0, 0]]}}, "values": {"volume_Å3_per_atom": 33.34, "density_g_per_cm3": 5.27, "formation_energy_eV_per_atom": -1.037, "band_gap_eV": 0.0, "magnetic_order": "none"}, "notes_on_the_results": {"notes": ["Relaxed Cs₂TlAgBr₆: space group Fm-3m, 10 atoms in the primitive cell, 33.34 Å³ per atom, 5.27 g/cm³", "Neighbours: Cs has 12 Br at 3.89 Å [CsBr₁₂ cuboctahedron]. Tl has 6 Br at 2.80 Å [TlBr₆ octahedron]. Ag has 6 Br at 2.70 Å [AgBr₆ octahedron]. Br has 1 Ag at 2.70 Å, 1 Tl at 2.80 Å (Ag–Br–Tl 180°) and 4 Cs at 3.89 Å.", "Formation energy: −1.037 eV per atom, from bcc Cs (space group Im-3m), hcp Tl (space group P6_3/mmc), fcc Ag (space group Fm-3m) and solid Br₂ (space group Cmce).", "Magnetism: no moments. No lower state came from starting with parallel spins.", "Band gap (PBEsol): none, as the valence and conduction bands overlap, by at least 0.33 eV. The density of states at the Fermi level, averaged over about 0.1 eV, is 0.23 per eV per atom."]}, "run_times": {"this_calculation": ["VASP, PBEsol single point, 4 runs (10 atoms): from 27 s (4×4×4 k-mesh, light settings) to 74 s (4×4×4 k-mesh, spin-polarised, light settings) on 16 vCPUs (AMD EPYC), summing to 3.9 min.", "The learned potential PET-OMat, finite-difference Hessian to precondition DFT's relaxation, 2 runs (10 atoms): 7 to 11 s each on 4 vCPUs.", "VASP, PBEsol relaxation, 2 runs (10 atoms): 86 s (5×5×5 k-mesh, 3 steps) and 1.8 min (4×4×4 k-mesh, 4 steps) on 16 vCPUs (AMD EPYC).", "VASP, PBEsol single point with band energies (10 atoms, 5×5×5 k-mesh, bands at 119 k-points): 2.8 min on 16 vCPUs (AMD EPYC).", "Together these used 2.7 vCPU-hours."]}}